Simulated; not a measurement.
{"film": "amorphous In–Ga oxide (In:Ga = 2:1)", "defect": "an added water molecule", "series": "Water molecules in amorphous In–Ga oxide (In:Ga = 2:1), from site to site", "method": "Plane-wave PAW DFT in our DFT code, at the one k-point (¼, ¼, ¼) and at the film's own fixed lattice. r²SCAN found the structures, with the middle of a smooth cutoff at 330 eV in the searches and then at 540 eV. HSE06, DD-PBE0 and HISS are single points at those structures, at 510 eV. DD-PBE0 has 1/ε∞ = 0.259 of exact exchange, by the film's calculated ε∞, and HISS is a double range-separated hybrid. An even number of electrons was relaxed without spin, and then tested for a lower magnetic state in r²SCAN, but not in the hybrids. \"HSE06, relaxed\" is no single point, but has each structure converged again in HSE06. At each charge DFT relaxed starting structures about the site. Where a first round of those gave a form of the wanted sort, with an even number of electrons, a learned potential proposed more. The lowest form of that sort was taken, which needn't be the lowest in the cell. Where hops were searched, it then settled, step by step, into any lower minimum that it reaches with its charge kept, either over less than 0.2 eV or, if that minimum is no hop away, by a way no higher than its lowest hop. The film wasn't annealed about it. Only the neutral molecule was searched, whole or split into two hydroxyls. For those, each H in turn was also tried on every O within 6 Å of the chosen one, so they needn't be neighbours. The first starts lay within about 3.5 Å of the chosen O, and were followed wherever they relaxed to. No dispersion correction was added, which would lower a molecule's energy in the film. Its turning and rattling are treated as harmonic vibrations, which is crude in a wide void. A formation energy counts from the free molecule at rest. The edges are from a 2×2×2 mesh through Γ. Electrons that spread over more than a quarter of the atoms are the band's, and give no value. Atoms' charges and spins, lengths and harmonic wavenumbers are r²SCAN's, the last with all but the defect's own atoms held. A free energy adds the ideal gases, those atoms' modes and an O₂'s spin states, less the chosen O's three modes for each O of the film that those atoms include or replace, and no other change in the film's vibrations or edges. To see whether the glass itself had relaxed, each of r²SCAN's forms was undone and relaxed, which can miss a gain. A form one hop away wasn't, and may include one. It's the end of a hop that was recorded, and others may end lower. In, Ga and Zn count as bonded to O, F or N within 2.65, 2.35 and 2.5 Å, and to Cl within 0.35 more. Two anions are bonded within 2.1 Å, or 2.3 with Cl. A metal's count of O leaves out an added O₂. Its bond to O is broken or made if it passes that length by 0.15 Å on both sides. Coordinates are in Å from the middle of the defect's anions, or from the O that has most of a lone hole, as are a form's distances to the chosen site and to other forms. The film's change leaves out any atom that is added or taken out, with its bonds.", "film's_making": "The film is modelled by 8 cubic, periodic and stoichiometric cells of 180 atoms, with no surface and no hydrogen of their own. A learned potential cooled each from a melt, at 10 K/ps from 1,900 to 700 K, at no pressure. r²SCAN relaxed the cells to zero pressure, though a cube keeps a shear stress of about 1 GPa, and aged them: it put a vacancy (neutral, and +2) or a proton at each O, or a hydride beside each metal atom, relaxed, undid that and relaxed again, and kept any form that was over 0.04 eV lower with no O–O or metal–metal bond. A wider search can still find lower ones. A sputtered or ALD film isn't made so, and its structure may differ.", "known_errors": "At 30 sites of ten such defects in three compositions, r²SCAN's search was repeated with up to twice the starts and other random shakes. Of their 55 forms, 51 kept their energy within 0.05 eV. The other four differed by 0.3 to 0.5 eV (20 to 35% of r²SCAN's mean gap), two each way, so a search can miss a lower form. In cells four times as large, relaxed again in r²SCAN at the lower cutoff and with no new search, 55 formation energies moved by 0.13 eV, and 39 levels by 0.12 (root mean squares; both about 9% of that gap). Those of charged added O, of two holes and of two trapped electrons moved by up to 0.5. At the same structures, 16 r²SCAN levels differed in VASP by 0.04 eV, and 47 formation energies by 0.08 (root mean squares; 3 and 6% of that gap).", "lab_check": "No energy or level of this defect in an amorphous film was compared with a measurement, so those and their trends with composition are unchecked. In crystals, the enthalpies of making Zn(OH)₂, GaOOH and In(OH)₃ from their metals' oxides and water vapour were compared with measured ones, at 298 K and with r²SCAN's harmonic modes. HSE06's were 20% off (0.14 eV for each H₂O; a root mean square), within our bar of 0.2 eV, DD-PBE0's 19%, HISS's 18% and r²SCAN's 6%. HSE06's changes between metals were off by 97% of the measured changes (0.2 eV), which misses our bar of 50%, mostly as it binds GaOOH's water too weakly. The other hybrids' were about as far off, and r²SCAN's by 25%.", "cell": {"atoms": "In48 Ga24 O108", "side_Å": 13.11, "film's_density_g/cm³": 6.44}, "site": "cell 8, site 120, an O that was chosen beside its cell's widest void, though its defect then led to a lower form of the cell", "cell's_gap_eV": {"r²SCAN": 1.33, "HSE06": 2.34, "DD-PBE0": 3.11, "HISS": 3.32, "HSE06, relaxed": 2.38}, "charges": [{"charge": "0", "starting_structures": "175", "it_is": "two hydroxyls", "its_anions": [{"atom": "O", "its_metals_(and_how_many_O_each_has)": "Ga at 2.05 Å (5 O), In at 2.15 Å (7 O), In at 2.35 Å (6 O)", "Bader_charge_e": -1.3}, {"atom": "O", "its_metals_(and_how_many_O_each_has)": "Ga at 2.10 Å (5 O), In at 2.13 Å (6 O), In at 2.23 Å (7 O)", "Bader_charge_e": -1.3}], "hydrogen": [{"nearest_O_Å": 1.031, "next_O_Å": 1.49, "between_those_O_Å": 2.5, "nearest_O's_metals": "Ga at 2.05 Å (5 O), In at 2.15 Å (7 O), In at 2.35 Å (6 O)", "other_H_Å": 3.04, "Bader_charge_e": 0.63}, {"nearest_O_Å": 0.985, "next_O_Å": 1.71, "between_those_O_Å": 2.69, "nearest_O's_metals": "Ga at 2.10 Å (5 O), In at 2.13 Å (6 O), In at 2.23 Å (7 O)", "other_H_Å": 3.04, "Bader_charge_e": 0.61}], "from_the_chosen_site_Å": 2.76, "film's_change": {"furthest_move": "O by 1.25 Å", "move_over_0.5_Å": "3 O and 1 Ga", "bonds_broken": "3 In–O and 2 Ga–O", "bonds_made": "1 In–O and 2 Ga–O"}, "atoms_within_3.5_Å_xyz": "O 1.25 0.01 -0.54; O -1.25 -0.01 0.54; H -0.58 -0.19 1.24; In -0.45 -1.10 -1.23; H 1.90 -0.78 -0.41; Ga -1.27 1.87 -0.39; O 0.72 -0.31 2.34; O -1.52 0.84 -1.87; In 1.79 1.26 1.38; O 0.13 2.57 0.65; O -0.24 -2.63 0.38; In 1.32 -2.25 1.77; Ga 2.20 1.12 -1.98; O 2.61 -1.99 0.08; O 0.85 2.29 -2.50; In -3.25 -0.07 1.27", "its_own_atoms'_wavenumbers_cm⁻¹": [3279, 2466, 1295, 1178, 1094, 959, 519, 446, 430, 390, 368, 322], "formation_energy_eV": {"r²SCAN": -0.82, "HSE06": -0.36, "DD-PBE0": -0.38, "HISS": -0.36, "HSE06, relaxed": -0.36}, "to_add_for_a_free_energy_eV": {"against": "0.01 bar of H₂O", "100 °C": 0.88}, "lowest_form_of_the_other_sort": {"it_is": "a whole molecule", "its_anions": [{"atom": "O", "its_metals_(and_how_many_O_each_has)": "In at 2.36 Å (7 O)", "Bader_charge_e": -1.24}], "hydrogen": [{"nearest_O_Å": 1.009, "next_O_Å": 1.56, "between_those_O_Å": 2.56, "nearest_O's_metals": "In at 2.36 Å (7 O)", "other_H_Å": 1.579, "Bader_charge_e": 0.64}, {"nearest_O_Å": 0.961, "next_O_Å": 2.15, "between_those_O_Å": 2.75, "nearest_O's_metals": "In at 2.36 Å (7 O)", "other_H_Å": 1.579, "Bader_charge_e": 0.57}], "from_the_chosen_site_Å": 2.56, "film's_change": {"furthest_move": "O by 0.29 Å"}, "atoms_within_3.5_Å_xyz": "O 0.00 0.00 0.00; H 0.03 0.47 -0.84; H 0.75 -0.68 -0.02; In -1.96 -1.27 -0.31; Ga -0.56 1.07 2.04; O -2.12 0.32 1.33; O 2.04 -1.55 -0.05; O -0.24 -1.80 -1.89; O 0.44 -0.49 2.65; O -0.85 -2.42 0.95; O 0.82 2.18 1.44; O 1.96 0.82 -1.75; O -0.84 2.45 -1.08; O -2.51 0.38 -1.52; In 1.26 2.63 -0.63; Ga 3.13 -0.17 -0.70; In -2.61 2.12 0.05; In 1.02 -0.63 -3.20; In 2.40 -1.47 2.07", "its_own_atoms'_wavenumbers_cm⁻¹": [3798, 2832, 1609, 1040, 726, 496, 352, 312, 278], "formation_energy_eV": {"r²SCAN": 0.25, "HSE06": 0.6, "DD-PBE0": 0.58, "HISS": 0.5, "HSE06, relaxed": 0.59}, "to_add_for_a_free_energy_eV": {"against": "0.01 bar of H₂O", "100 °C": 0.86}}}], "two_hydroxyls_over_the_whole_molecule_eV": {"r²SCAN": -1.07, "HSE06": -0.96, "DD-PBE0": -0.96, "HISS": -0.86, "HSE06, relaxed": -0.94}, "notes": ["Adding this defect and undoing it lowered the cell by 0.24 eV in r²SCAN, so the search began again from the lower cell, in which the chosen O may have moved, and all values are counted from that."], "note_on_the_runs": "A run of rough relaxations has up to four, with the time of all and the steps of the longest.", "run_times": ["rough r²SCAN relaxations of a search, in our DFT code, 94 runs (180 to 183 atoms): 92 to 3,722 s each on 4 vCPUs (AMD EPYC, Intel Xeon).", "relaxations with a learned potential, and not DFT, 2 runs (183 atoms): 8 s each on one shared H100.", "r²SCAN relaxation and single point, in our DFT code, 4 runs (180 to 183 atoms): 176 to 301 s each on 8 vCPUs (AMD EPYC, AMD EPYC 9755, Intel Xeon).", "single points in HSE06, DD-PBE0, HISS, with the search for lower states, in our DFT code, 3 runs (180 to 183 atoms): 40 to 53 s each on one H100.", "HSE06 relaxation and single point, in our DFT code, 3 runs (180 to 183 atoms): 22 to 34 s each on one H100.", "r²SCAN force constants by finite differences, in our DFT code, 3 runs (180 to 183 atoms): 188 to 1,236 s each on 8 vCPUs (AMD EPYC, Intel Xeon).", "the molecule H₂O in each method, with its modes, in our DFT code (3 atoms): 230 s on 8 vCPUs (AMD EPYC).", "rough r²SCAN relaxations of a search, in our DFT code (180 atoms): 48 s on 8 vCPUs (AMD EPYC).", "single points in r²SCAN, HSE06, DD-PBE0, HISS, with the search for lower states, in our DFT code (180 atoms): 223 s on one H100.", "single points in HSE06, with the search for lower states, in our DFT code (180 atoms): 42 s on one H100."]}